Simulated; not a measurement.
{"material": "amorphous Si₉₂La₈ oxide", "family": "silicate glasses and oxynitrides", "design": {"base": "Si", "second": "La", "second_percent": 8, "third": null, "third_percent": 0, "fourth": null, "fourth_percent": 0, "nitrogen": 0}, "nominal_atomic_percent": {"La": 2.7, "O": 66.22, "Si": 31.08}, "method": "One cell of this glass, which learned potentials quenched from the melt and DFT then relaxed. One cell's values scatter about the glass's. Springs kept the hot anions from pairing. So fast a quench leaves more disorder than a real glass has, and the composition may really crystallise or unmix. VASP then calculated the cells in r²SCAN+rVV10 at one k-point, without spin. A cell counts as relaxed if no force is over 0.15 eV/Å. A learned potential proposes how the ions follow a strain or a field, and directions in which it slides are pinned. That can leave one cell's modulus a fifth too high. The moduli are Voigt's averages, an upper bound. Neighbours are counted within 1.32 times the cation's usual distance to its three nearest anions, and their means are over the cations. The mean bond length averages each kind of bond's median. The formation energy is from the elements' crystals and molecules, whose runs had their own cutoff and k-meshes, with no correction. The electrons' responses are plain r²SCAN's. The spectrum is of independent electrons on a finer mesh, with the empty bands raised by HSE06's shift. Tauc's line is fitted where α is 30,000 to 200,000 per cm, and no gap is given where it ends well below the cells' lowest transitions. The index is at 633 nm, from ε∞ in a finite field, with that spectrum's dispersion.", "check_against_measurements": {"summary": "Against measurements on dense films and bulk glasses of oxides and oxynitrides, this method's mean error, and its root-mean-square error in a change, were: density 1% low and 5% (45 cases); Young's modulus 18% low and 21% (29 cases); index 1% high and 3% (34 cases); dielectric constant κ 3% low and 37% (76 cases); Tauc gap 13% low and 23% (31 cases, and 1 with no value). Over amorphous materials of all sorts, they were 1% high and 2% for 50 bond lengths, and 1% high and 13% for 53 coordination numbers. No formation energy or thermal conductivity was compared.", "properties": {"density": {"bar": "met", "least_change_taken_as_resolved": "12%"}, "Young's modulus": {"bar": "missed, with an error in a change of 21% (23% among films), against a bar of 11% and 64% for predicting no change", "least_change_taken_as_resolved": "26%"}, "refractive index": {"bar": "missed, with an error in a change of 4.1% among films, against a bar of 3.5% and 19% for predicting no change", "least_change_taken_as_resolved": "7%"}, "dielectric constant κ": {"bar": "missed, with an error in a change of 37% (45% among films), against a bar of 15% and 90% for predicting no change", "least_change_taken_as_resolved": "57%"}, "Tauc gap": {"bar": "missed, with an error in a change of 23%, against a bar of 9% and 39% for predicting no change", "least_change_taken_as_resolved": "26%"}, "mean bond length": {"bar": "missed, with an error in a change of 2.7% among films, against a bar of 2% and 22% for predicting no change", "least_change_taken_as_resolved": "4%"}, "mean coordination number": {"bar": "missed, with an error in a change of 13% (15% among films), against a bar of 10% and 69% for predicting no change", "least_change_taken_as_resolved": "17%"}}}, "atoms_in_the_cell": {"La": 2, "O": 65, "Si": 31}, "density_g_per_cm3": 2.452, "youngs_modulus_gpa": 66.027, "mean_coordination": 4.091, "mean_bond_length_angstrom": 1.681, "formation_energy_ev_per_atom": -3.023, "static_dielectric_constant": 4.619, "refractive_index": 1.492, "tauc_gap_ev": 7.081, "bulk_modulus_gpa": 35.696, "shear_modulus_gpa": 27.702, "electronic_dielectric_constant": 2.203, "hse06_gap_between_levels_at_gamma_ev": 5.928, "failures": [], "structure_from_the_learned_potential": {"cubic_cell_side_angstrom": 11.379, "positions_angstrom": {"La": [[2.432, 1.67, 1.753], [11.274, 5.134, 0.154]], "O": [[11.13, 4.941, 4.977], [10.737, 3.209, 2.956], [5.227, 9.96, 8.516], [1.204, 3.914, 9.584], [4.963, 1.078, 8.086], [9.277, 4.359, 0.066], [9.18, 1.279, 2.072], [0.769, 6.711, 6.614], [0.546, 3.055, 0.409], [5.344, 3.583, 8.894], [9.63, 7.835, 1.276], [9.041, 2.053, 10.07], [2.972, 2.724, 8.27], [6.855, 3.202, 11.006], [4.538, 9.032, 1.662], [4.651, 8.18, 6.667], [9.703, 0.383, 8.138], [5.093, 10.671, 6.017], [3.067, 5.417, 8.579], [10.08, 1.117, 4.517], [6.721, 7.771, 2.591], [2.276, 3.021, 3.635], [4.187, 11.309, 2.968], [6.669, 8.819, 4.972], [5.638, 1.79, 4.206], [4.552, 2.987, 6.339], [4.571, 4.304, 4.045], [2.131, 9.782, 2.661], [11.155, 9.929, 1.429], [10.477, 5.751, 2.554], [4.106, 8.964, 4.238], [2.455, 1.626, 10.819], [7.036, 6.3, 4.874], [8.241, 4.31, 9.061], [1.424, 4.255, 6.861], [8.736, 4.515, 4.027], [6.103, 7.526, 8.727], [10.406, 8.042, 8.146], [4.858, 6.449, 1.371], [2.836, 4.991, 2.045], [0.164, 1.554, 9.476], [2.294, 5.525, 4.642], [4.346, 4.259, 11.299], [8.995, 7.642, 3.87], [10.533, 5.464, 8.419], [8.417, 7.292, 9.839], [7.201, 0.09, 7.293], [8.369, 9.525, 8.418], [0.199, 8.0, 3.043], [9.316, 10.361, 6.044], [1.062, 6.919, 9.306], [10.026, 2.974, 7.768], [8.557, 10.307, 0.941], [6.313, 5.623, 10.398], [8.704, 5.09, 6.595], [11.261, 10.165, 4.235], [10.078, 9.21, 10.473], [6.376, 8.051, 11.354], [0.43, 0.818, 2.529], [6.754, 3.766, 5.474], [2.729, 6.291, 11.123], [6.699, 0.269, 2.273], [4.731, 2.092, 1.736], [3.542, 7.95, 9.116], [8.734, 10.494, 3.512]], "Si": [[2.156, 4.088, 8.276], [5.344, 3.193, 4.951], [0.015, 6.791, 8.043], [4.53, 2.599, 7.896], [8.647, 10.789, 7.445], [8.264, 11.327, 2.186], [9.305, 8.516, 9.234], [5.631, 7.86, 1.405], [3.733, 5.478, 0.791], [9.354, 4.443, 7.913], [10.133, 7.351, 2.752], [1.166, 2.418, 10.412], [10.517, 1.596, 2.985], [3.741, 9.761, 2.879], [5.381, 1.095, 2.748], [5.628, 11.149, 7.48], [5.683, 4.126, 10.382], [2.663, 6.668, 9.526], [5.143, 9.149, 5.455], [4.855, 8.409, 8.259], [7.363, 7.661, 4.067], [10.078, 1.75, 8.86], [8.364, 3.47, 10.48], [10.288, 4.544, 3.675], [9.842, 9.363, 0.681], [9.859, 10.887, 4.628], [1.113, 5.364, 5.724], [2.992, 4.415, 3.622], [0.529, 9.617, 2.851], [6.819, 7.105, 10.101], [7.799, 4.934, 5.265]]}}, "structure_relaxed_by_dft": {"cubic_cell_side_angstrom": 11.401, "positions_angstrom": {"La": [[2.469, 1.512, 1.699], [0.061, 4.97, 0.427]], "O": [[11.125, 4.875, 5.056], [10.759, 3.31, 2.878], [5.204, 9.966, 8.503], [1.229, 3.865, 9.657], [4.991, 1.077, 8.059], [9.395, 4.441, 0.109], [9.201, 1.356, 2.044], [0.8, 6.699, 6.621], [0.573, 2.86, 0.414], [5.402, 3.54, 8.95], [9.622, 7.91, 1.316], [9.141, 2.137, 10.159], [3.005, 2.716, 8.324], [6.943, 3.281, 11.088], [4.522, 9.017, 1.651], [4.637, 8.164, 6.669], [9.606, 0.397, 8.235], [5.025, 10.667, 6.008], [3.083, 5.397, 8.626], [10.125, 1.222, 4.484], [6.727, 7.796, 2.589], [2.222, 2.97, 3.523], [4.242, 11.288, 2.975], [6.64, 8.849, 4.971], [5.589, 1.771, 4.257], [4.553, 3.04, 6.383], [4.512, 4.263, 4.032], [2.137, 9.867, 2.628], [11.18, 9.977, 1.403], [10.506, 5.838, 2.658], [4.072, 8.944, 4.23], [2.488, 1.523, 10.783], [7.04, 6.324, 4.868], [8.302, 4.372, 9.133], [1.448, 4.231, 6.908], [8.743, 4.528, 4.05], [6.12, 7.551, 8.724], [10.446, 8.035, 8.176], [4.873, 6.437, 1.392], [2.799, 5.002, 2.019], [0.179, 1.521, 9.413], [2.24, 5.453, 4.621], [4.381, 4.251, 11.334], [8.993, 7.719, 3.903], [10.584, 5.444, 8.351], [8.421, 7.314, 9.846], [7.177, 0.026, 7.23], [8.397, 9.506, 8.366], [0.186, 8.097, 3.065], [9.385, 10.489, 6.046], [1.075, 6.91, 9.317], [9.989, 2.963, 7.771], [8.582, 10.389, 0.934], [6.297, 5.65, 10.394], [8.65, 5.083, 6.627], [11.319, 10.275, 4.236], [10.063, 9.24, 10.483], [6.368, 8.059, 11.367], [0.412, 0.841, 2.499], [6.731, 3.777, 5.429], [2.743, 6.28, 11.151], [6.741, 0.322, 2.311], [4.731, 2.085, 1.766], [3.559, 7.937, 9.144], [8.807, 10.591, 3.502]], "Si": [[2.169, 4.069, 8.334], [5.308, 3.196, 4.967], [0.032, 6.785, 8.054], [4.558, 2.601, 7.931], [8.643, 10.81, 7.44], [8.304, 0.011, 2.178], [9.321, 8.523, 9.233], [5.637, 7.858, 1.4], [3.754, 5.471, 0.791], [9.362, 4.456, 7.927], [10.139, 7.441, 2.788], [1.191, 2.319, 10.394], [10.55, 1.679, 2.938], [3.745, 9.758, 2.872], [5.396, 1.093, 2.783], [5.604, 11.145, 7.455], [5.732, 4.13, 10.425], [2.668, 6.662, 9.553], [5.104, 9.143, 5.455], [4.851, 8.407, 8.262], [7.357, 7.696, 4.074], [10.08, 1.764, 8.889], [8.458, 3.556, 10.56], [10.294, 4.586, 3.719], [9.848, 9.414, 0.671], [9.92, 11.009, 4.625], [1.108, 5.325, 5.764], [2.941, 4.363, 3.583], [0.527, 9.71, 2.84], [6.826, 7.125, 10.104], [7.78, 4.948, 5.274]]}}, "run_times": ["melt and quench on the learned potential PET-MAD-S 1.6 (with VASP's single points, to correct its pressure), 4 runs (98 to 100 atoms): 4,384 to 7,411 s each on 4 vCPUs (AMD EPYC, Intel Xeon).", "r²SCAN+rVV10 relaxation in VASP, 6 runs (98 to 101 atoms): 247 to 999 s each on 16 vCPUs (AMD EPYC, Intel Xeon).", "r²SCAN response to a field in VASP, 4 runs (98 to 101 atoms): 1,118 to 1,683 s each on 16 vCPUs (AMD EPYC, Intel Xeon).", "r²SCAN response to a field in VASP (again, by damped steps, as the Born charges had missed their sum rule), 2 runs (98 to 100 atoms): 1,205 to 2,065 s each on 16 vCPUs (AMD EPYC).", "r²SCAN+rVV10 force constants in VASP, 4 runs (98 to 101 atoms): 522 to 1,329 s each on 16 vCPUs (AMD EPYC, Intel Xeon).", "r²SCAN+rVV10 elastic constants in VASP, 6 runs (98 to 101 atoms): 887 to 1,448 s each on 16 vCPUs (AMD EPYC, Intel Xeon).", "HSE06 levels in VASP, 4 runs (98 to 101 atoms): 128 to 227 s each on 16 vCPUs (AMD EPYC, Intel Xeon).", "r²SCAN optical spectrum in VASP, 4 runs (98 to 101 atoms): 382 to 716 s each on 16 vCPUs (Intel Xeon).", "melt and quench on the learned potential PET-MAD-S 1.6, 2 runs (101 atoms): 4,483 to 4,592 s each on 4 vCPUs (AMD EPYC)."]}